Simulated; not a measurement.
{"material": "amorphous Y₀.₆Zr₀.₄O₁.₇ on GaN", "family": "amorphous insulators on GaN and silicon carbide", "design": {"channel": "GaN", "host": "Y", "guest": "Zr", "share": 0.4, "nitrogen": 0}, "what": "one periodic stack of amorphous Y₀.₆Zr₀.₄O₁.₇ and GaN(0001), with two interfaces", "formula": "Ga120Y24Zr16H18N120O77", "method": "Quenched from the melt with the learned potential PET-MAD, and partly relaxed in r²SCAN with the channel's inner planes held. The barriers use this stack's line-up, HSE06 edges for the channel, and dielectric-dependent PBE0 edges for the vibrating glass. The channel is two mirrored halves, whose backs are capped with hydrogen and face each other across a gap.", "check_against_measurements": {"summary": "Barriers for holes were compared with 18 photoemission values from three groups, mostly of simple oxides on GaN. A change of insulator within one group's values was 0.63 eV off, against 1.03 eV for predicting no change, but among the metal oxides alone it was hardly better than predicting no change. Barriers for electrons failed the same check (1.6 eV off, no better than no change), and oxynitrides, the interface's own dipole and the other properties are unchecked.", "properties": {"barrier for holes": {"bar": "missed, with an error in a change of 0.63 eV, where 0.5 was allowed and predicting no change gives 1.03", "least_change_taken_as_resolved": "0.65 eV"}}, "failed": {"barrier for electrons": "an error in a change of 1.63 eV, against a bar of 0.50 and 1.60 for predicting no change"}}, "known_limit": "Against 12 measured cases on GaN and SiC, ten of this method's conduction edges were within about 0.8 eV, as often high as low. MgO's was about 3 eV too low, and that of an oxide of Al and Ti 1.5 eV too high. So a change in the barrier for electrons between insulators was no better than predicting none.", "caveats": ["By our own rule, a cell is partly crystallised if its cations' strongest Bragg peak is over half a perfect crystal's. Glassy ones have 0.15 to 0.4 of it, and some lie between.", "The hybrid's gaps of these glasses can miss those of real films by about 2 eV either way. Silica's is 9.9 eV against a measured 8.9 (Afanas'ev and Stesmans, 2000), and MgO's barriers on GaN are 2.3 eV for holes and 0.1 for electrons, against a measured 1.2 and 2.8 (Supardan and colleagues, 2019)."], "quench_ps": 13.8, "partly_crystallised": false, "strongest_bragg_peak_of_the_cations": 0.253, "barriers_ev": {"electrons": 1.121, "holes": 1.557}, "r2scan_gap_at_one_k_point_ev": 2.428, "largest_force_left_ev_angstrom": 0.098, "structure_from_learned_potential": {"lattice_angstrom": [[9.567, 5.524, 0.0], [-9.567, 5.524, 0.0], [0.0, 0.0, 45.957]], "sites_fractional": [["Ga", 0.998, 0.4952, 0.6104], ["Ga", 0.1609, 0.8275, 0.6124], ["Ga", 0.9962, 0.9946, 0.6094], ["Ga", 0.1706, 0.3335, 0.6109], ["Ga", 0.3396, 0.6674, 0.6122], ["Ga", 0.3294, 0.1655, 0.6092], ["Ga", 0.5005, 0.5024, 0.6114], ["Ga", 0.6655, 0.8355, 0.6126], ["Ga", 0.4945, 0.9971, 0.6095], ["Ga", 0.6592, 0.3267, 0.6088], ["Ga", 0.8278, 0.6559, 0.6096], ["Ga", 0.8335, 0.1663, 0.6102], ["N", 0.168, 0.6642, 0.5985], ["N", 0.3256, 0.9956, 0.5968], ["N", 0.1623, 0.1636, 0.5961], ["N", 0.3341, 0.5006, 0.5968], ["N", 0.4995, 0.8326, 0.5966], ["N", 0.496, 0.3341, 0.5962], ["N", 0.6662, 0.6682, 0.5975], ["N", 0.8306, 0.9974, 0.5965], ["N", 0.6641, 0.1624, 0.5961], ["N", 0.8312, 0.4923, 0.5956], ["N", 0.996, 0.826, 0.5969], ["N", 0.0028, 0.3324, 0.5969], ["Ga", 0.1674, 0.6667, 0.555], ["Ga", 0.3319, 0.999, 0.5542], ["Ga", 0.166, 0.1666, 0.5539], ["Ga", 0.3335, 0.5003, 0.5544], ["Ga", 0.5001, 0.8328, 0.5543], ["Ga", 0.4994, 0.334, 0.5538], ["Ga", 0.6664, 0.6673, 0.5546], ["Ga", 0.8324, 0.9992, 0.5542], ["Ga", 0.6666, 0.1659, 0.5538], ["Ga", 0.8334, 0.4991, 0.5536], ["Ga", 0.0, 0.8324, 0.5543], ["Ga", 0.0006, 0.3332, 0.5543], ["N", 0.0, 0.5, 0.5401], ["N", 0.1667, 0.8333, 0.5401], ["N", 0.0, 0.0, 0.5401], ["N", 0.1667, 0.3333, 0.5401], ["N", 0.3333, 0.6667, 0.5401], ["N", 0.3333, 0.1667, 0.5401], ["N", 0.5, 0.5, 0.5401], ["N", 0.6667, 0.8333, 0.5401], ["N", 0.5, 0.0, 0.5401], ["N", 0.6667, 0.3333, 0.5401], ["N", 0.8333, 0.6667, 0.5401], ["N", 0.8333, 0.1667, 0.5401], ["Ga", 0.0, 0.5, 0.4975], ["Ga", 0.1667, 0.8333, 0.4975], ["Ga", 0.0, 0.0, 0.4975], ["Ga", 0.1667, 0.3333, 0.4975], ["Ga", 0.3333, 0.6667, 0.4975], ["Ga", 0.3333, 0.1667, 0.4975], ["Ga", 0.5, 0.5, 0.4975], ["Ga", 0.6667, 0.8333, 0.4975], ["Ga", 0.5, 0.0, 0.4975], ["Ga", 0.6667, 0.3333, 0.4975], ["Ga", 0.8333, 0.6667, 0.4975], ["Ga", 0.8333, 0.1667, 0.4975], ["N", 0.1667, 0.6667, 0.4836], ["N", 0.3333, 1.0, 0.4836], ["N", 0.1667, 0.1667, 0.4836], ["N", 0.3333, 0.5, 0.4836], ["N", 0.5, 0.8333, 0.4836], ["N", 0.5, 0.3333, 0.4836], ["N", 0.6667, 0.6667, 0.4836], ["N", 0.8333, 1.0, 0.4836], ["N", 0.6667, 0.1667, 0.4836], ["N", 0.8333, 0.5, 0.4836], ["N", 0.0, 0.8333, 0.4836], ["N", 1.0, 0.3333, 0.4836], ["Ga", 0.1667, 0.6667, 0.441], ["Ga", 0.3333, 1.0, 0.441], ["Ga", 0.1667, 0.1667, 0.441], ["Ga", 0.3333, 0.5, 0.441], ["Ga", 0.5, 0.8333, 0.441], ["Ga", 0.5, 0.3333, 0.441], ["Ga", 0.6667, 0.6667, 0.441], ["Ga", 0.8333, 1.0, 0.441], ["Ga", 0.6667, 0.1667, 0.441], ["Ga", 0.8333, 0.5, 0.441], ["Ga", 0.0, 0.8333, 0.441], ["Ga", 1.0, 0.3333, 0.441], ["N", 0.0, 0.5, 0.427], ["N", 0.1667, 0.8333, 0.427], ["N", 0.0, 0.0, 0.427], ["N", 0.1667, 0.3333, 0.427], ["N", 0.3333, 0.6667, 0.427], ["N", 0.3333, 0.1667, 0.427], ["N", 0.5, 0.5, 0.427], ["N", 0.6667, 0.8333, 0.427], ["N", 0.5, 0.0, 0.427], ["N", 0.6667, 0.3333, 0.427], ["N", 0.8333, 0.6667, 0.427], ["N", 0.8333, 0.1667, 0.427], ["Ga", 0.0, 0.5, 0.3845], ["Ga", 0.1667, 0.8333, 0.3845], ["Ga", 0.0, 0.0, 0.3845], ["Ga", 0.1667, 0.3333, 0.3845], ["Ga", 0.3333, 0.6667, 0.3845], ["Ga", 0.3333, 0.1667, 0.3845], ["Ga", 0.5, 0.5, 0.3845], ["Ga", 0.6667, 0.8333, 0.3845], ["Ga", 0.5, 0.0, 0.3845], ["Ga", 0.6667, 0.3333, 0.3845], ["Ga", 0.8333, 0.6667, 0.3845], ["Ga", 0.8333, 0.1667, 0.3845], ["N", 0.1667, 0.6667, 0.3705], ["N", 0.3333, 1.0, 0.3705], ["N", 0.1667, 0.1667, 0.3705], ["N", 0.3333, 0.5, 0.3705], ["N", 0.5, 0.8333, 0.3705], ["N", 0.5, 0.3333, 0.3705], ["N", 0.6667, 0.6667, 0.3705], ["N", 0.8333, 1.0, 0.3705], ["N", 0.6667, 0.1667, 0.3705], ["N", 0.8333, 0.5, 0.3705], ["N", 0.0, 0.8333, 0.3705], ["N", 1.0, 0.3333, 0.3705], ["H", 0.3333, 1.0, 0.3483], ["H", 0.1667, 0.1667, 0.3483], ["H", 0.3333, 0.5, 0.3483], ["H", 0.5, 0.8333, 0.3483], ["H", 0.6667, 0.6667, 0.3483], ["H", 0.6667, 0.1667, 0.3483], ["H", 0.8333, 0.5, 0.3483], ["H", 0.0, 0.8333, 0.3483], ["H", 1.0, 0.3333, 0.3483], ["Ga", 0.9996, 0.5043, 0.0002], ["Ga", 0.1694, 0.8343, 0.9995], ["Ga", 0.0007, 0.0014, 0.0001], ["Ga", 0.1665, 0.3385, 0.9999], ["Ga", 0.3345, 0.6707, 0.0007], ["Ga", 0.3414, 0.1715, 0.9998], ["Ga", 0.5007, 0.4989, 0.004], ["Ga", 0.67, 0.8351, 0.9986], ["Ga", 0.5017, 0.0018, 0.0016], ["Ga", 0.6685, 0.3348, 0.0], ["Ga", 0.8386, 0.6707, 0.997], ["Ga", 0.8334, 0.1697, 0.9994], ["N", 0.1678, 0.6682, 0.0144], ["N", 0.3336, 0.0013, 0.0138], ["N", 0.1702, 0.1704, 0.0128], ["N", 0.3329, 0.5031, 0.0145], ["N", 0.5043, 0.8353, 0.014], ["N", 0.5037, 0.3334, 0.0156], ["N", 0.6721, 0.6697, 0.0134], ["N", 0.8339, 0.0027, 0.0132], ["N", 0.6676, 0.1686, 0.0144], ["N", 0.8326, 0.5035, 0.0134], ["N", 0.0031, 0.8354, 0.0133], ["N", 0.9991, 0.3364, 0.0138], ["Ga", 0.1668, 0.6669, 0.0566], ["Ga", 0.3329, 0.0, 0.0564], ["Ga", 0.1674, 0.1672, 0.0559], ["Ga", 0.3325, 0.5003, 0.0568], ["Ga", 0.5011, 0.8334, 0.0565], ["Ga", 0.5006, 0.3325, 0.0573], ["Ga", 0.669, 0.6681, 0.0561], ["Ga", 0.8332, 0.0004, 0.056], ["Ga", 0.6672, 0.1673, 0.0566], ["Ga", 0.833, 0.5009, 0.056], ["Ga", 0.0002, 0.8331, 0.0559], ["Ga", 0.9997, 0.3337, 0.0563], ["N", 0.0, 0.5, 0.0704], ["N", 0.1667, 0.8333, 0.0704], ["N", 0.0, 0.0, 0.0704], ["N", 0.1667, 0.3333, 0.0704], ["N", 0.3333, 0.6667, 0.0704], ["N", 0.3333, 0.1667, 0.0704], ["N", 0.5, 0.5, 0.0704], ["N", 0.6667, 0.8333, 0.0704], ["N", 0.5, 0.0, 0.0704], ["N", 0.6667, 0.3333, 0.0704], ["N", 0.8333, 0.6667, 0.0704], ["N", 0.8333, 0.1667, 0.0704], ["Ga", 0.0, 0.5, 0.113], ["Ga", 0.1667, 0.8333, 0.113], ["Ga", 0.0, 0.0, 0.113], ["Ga", 0.1667, 0.3333, 0.113], ["Ga", 0.3333, 0.6667, 0.113], ["Ga", 0.3333, 0.1667, 0.113], ["Ga", 0.5, 0.5, 0.113], ["Ga", 0.6667, 0.8333, 0.113], ["Ga", 0.5, 0.0, 0.113], ["Ga", 0.6667, 0.3333, 0.113], ["Ga", 0.8333, 0.6667, 0.113], ["Ga", 0.8333, 0.1667, 0.113], ["N", 0.1667, 0.6667, 0.127], ["N", 0.3333, 1.0, 0.127], ["N", 0.1667, 0.1667, 0.127], ["N", 0.3333, 0.5, 0.127], ["N", 0.5, 0.8333, 0.127], ["N", 0.5, 0.3333, 0.127], ["N", 0.6667, 0.6667, 0.127], ["N", 0.8333, 1.0, 0.127], ["N", 0.6667, 0.1667, 0.127], ["N", 0.8333, 0.5, 0.127], ["N", 0.0, 0.8333, 0.127], ["N", 1.0, 0.3333, 0.127], ["Ga", 0.1667, 0.6667, 0.1695], ["Ga", 0.3333, 1.0, 0.1695], ["Ga", 0.1667, 0.1667, 0.1695], ["Ga", 0.3333, 0.5, 0.1695], ["Ga", 0.5, 0.8333, 0.1695], ["Ga", 0.5, 0.3333, 0.1695], ["Ga", 0.6667, 0.6667, 0.1695], ["Ga", 0.8333, 1.0, 0.1695], ["Ga", 0.6667, 0.1667, 0.1695], ["Ga", 0.8333, 0.5, 0.1695], ["Ga", 0.0, 0.8333, 0.1695], ["Ga", 1.0, 0.3333, 0.1695], ["N", 0.0, 0.5, 0.1835], ["N", 0.1667, 0.8333, 0.1835], ["N", 0.0, 0.0, 0.1835], ["N", 0.1667, 0.3333, 0.1835], ["N", 0.3333, 0.6667, 0.1835], ["N", 0.3333, 0.1667, 0.1835], ["N", 0.5, 0.5, 0.1835], ["N", 0.6667, 0.8333, 0.1835], ["N", 0.5, 0.0, 0.1835], ["N", 0.6667, 0.3333, 0.1835], ["N", 0.8333, 0.6667, 0.1835], ["N", 0.8333, 0.1667, 0.1835], ["Ga", 0.0, 0.5, 0.2261], ["Ga", 0.1667, 0.8333, 0.2261], ["Ga", 0.0, 0.0, 0.2261], ["Ga", 0.1667, 0.3333, 0.2261], ["Ga", 0.3333, 0.6667, 0.2261], ["Ga", 0.3333, 0.1667, 0.2261], ["Ga", 0.5, 0.5, 0.2261], ["Ga", 0.6667, 0.8333, 0.2261], ["Ga", 0.5, 0.0, 0.2261], ["Ga", 0.6667, 0.3333, 0.2261], ["Ga", 0.8333, 0.6667, 0.2261], ["Ga", 0.8333, 0.1667, 0.2261], ["N", 0.1667, 0.6667, 0.24], ["N", 0.3333, 1.0, 0.24], ["N", 0.1667, 0.1667, 0.24], ["N", 0.3333, 0.5, 0.24], ["N", 0.5, 0.8333, 0.24], ["N", 0.5, 0.3333, 0.24], ["N", 0.6667, 0.6667, 0.24], ["N", 0.8333, 1.0, 0.24], ["N", 0.6667, 0.1667, 0.24], ["N", 0.8333, 0.5, 0.24], ["N", 0.0, 0.8333, 0.24], ["N", 1.0, 0.3333, 0.24], ["H", 0.3333, 1.0, 0.2622], ["H", 0.1667, 0.1667, 0.2622], ["H", 0.3333, 0.5, 0.2622], ["H", 0.5, 0.8333, 0.2622], ["H", 0.6667, 0.6667, 0.2622], ["H", 0.6667, 0.1667, 0.2622], ["H", 0.8333, 0.5, 0.2622], ["H", 0.0, 0.8333, 0.2622], ["H", 1.0, 0.3333, 0.2622], ["O", 0.9879, 0.981, 0.6495], ["O", 0.8432, 0.1684, 0.65], ["O", 0.6593, 0.0503, 0.8476], ["Y", 0.0166, 0.1443, 0.7968], ["O", 0.1797, 0.8671, 0.8253], ["Zr", 0.3469, 0.4577, 0.8093], ["O", 0.1847, 0.8203, 0.9591], ["O", 0.0633, 0.5502, 0.9056], ["Y", 0.9972, 0.3588, 0.9323], ["O", 0.9024, 0.4339, 0.7658], ["O", 0.4117, 0.7132, 0.904], ["O", 0.9324, 0.7472, 0.8967], ["Y", 0.8545, 0.8608, 0.9289], ["O", 0.1499, 0.3368, 0.9598], ["Y", 0.3245, 0.0029, 0.6761], ["O", 0.6535, 0.7184, 0.7562], ["Y", 0.4064, 0.8459, 0.7361], ["O", 0.6234, 0.5671, 0.9118], ["Y", 0.3155, 0.0864, 0.804], ["O", 0.3789, 0.8048, 0.853], ["Zr", 0.5265, 0.6889, 0.6828], ["O", 0.8735, 0.6821, 0.7635], ["O", 0.3271, 0.1314, 0.8555], ["O", 0.8185, 0.6185, 0.6492], ["O", 0.6624, 0.4199, 0.8515], ["O", 0.7679, 0.9414, 0.893], ["O", 0.6674, 0.1521, 0.7586], ["Y", 0.0168, 0.6297, 0.7394], ["O", 0.8826, 0.2513, 0.8136], ["O", 0.9943, 0.5206, 0.9603], ["O", 0.4144, 0.6637, 0.7988], ["O", 0.2021, 0.2828, 0.7059], ["O", 0.3582, 0.6697, 0.653], ["Zr", 0.0091, 0.4593, 0.8026], ["Y", 0.7991, 0.9212, 0.7331], ["Y", 0.6517, 0.7528, 0.8039], ["O", 0.5631, 0.2453, 0.9076], ["O", 0.3267, 0.1721, 0.6497], ["O", 0.8082, 0.236, 0.9024], ["Y", 0.1811, 0.1765, 0.9398], ["O", 0.0128, 0.967, 0.7115], ["Zr", 0.681, 0.5863, 0.7322], ["O", 0.6124, 0.3972, 0.753], ["O", 0.204, 0.7938, 0.7123], ["O", 0.1048, 0.057, 0.8982], ["Y", 0.2206, 0.4416, 0.7355], ["Y", 0.8709, 0.2693, 0.7347], ["O", 0.0549, 0.1412, 0.844], ["Y", 0.7262, 0.6259, 0.868], ["Zr", 0.9905, 0.7712, 0.8002], ["Zr", 0.5355, 0.2054, 0.7331], ["O", 0.9983, 0.0036, 0.9599], ["O", 0.8476, 0.7698, 0.8263], ["Y", 0.01, 0.1555, 0.6746], ["Y", 0.8839, 0.1436, 0.8702], ["O", 0.2135, 0.8275, 0.9051], ["O", 0.1681, 0.4257, 0.7842], ["Y", 0.2253, 0.5634, 0.8767], ["Zr", 0.0258, 0.6798, 0.9316], ["O", 0.5613, 0.1992, 0.8119], ["Y", 0.9361, 0.7999, 0.6766], ["Zr", 0.3625, 0.3374, 0.6755], ["O", 0.5512, 0.5182, 0.8053], ["Zr", 0.2255, 0.2411, 0.8718], ["Zr", 0.8054, 0.4429, 0.6714], ["Y", 0.18, 0.1099, 0.7386], ["O", 0.3622, 0.0861, 0.7578], ["O", 0.4761, 0.9951, 0.6492], ["O", 0.7359, 0.7443, 0.7003], ["O", 0.821, 0.1862, 0.9595], ["O", 0.6563, 0.3223, 0.9594], ["O", 0.603, 0.7283, 0.8528], ["O", 0.6486, 0.8435, 0.653], ["O", 0.0561, 0.4675, 0.7153], ["O", 0.6445, 0.3194, 0.6486], ["Y", 0.5626, 0.2027, 0.8622], ["O", 0.3527, 0.6934, 0.9604], ["O", 0.0263, 0.1929, 0.7507], ["O", 0.7717, 0.9815, 0.7878], ["O", 0.4618, 0.9233, 0.7898], ["O", 0.1473, 0.8133, 0.654], ["O", 0.722, 0.2885, 0.7043], ["O", 0.1606, 0.5684, 0.8331], ["O", 0.8526, 0.5873, 0.7061], ["O", 0.9095, 0.5633, 0.8164], ["O", 0.4926, 0.5024, 0.7084], ["O", 0.192, 0.3291, 0.6513], ["Zr", 0.5654, 0.8653, 0.8742], ["O", 0.8384, 0.0981, 0.706], ["Y", 0.6549, 0.0392, 0.6771], ["Zr", 0.6614, 0.0842, 0.7997], ["O", 0.0961, 0.314, 0.8922], ["O", 0.4944, 0.5135, 0.6522], ["O", 0.0795, 0.9798, 0.7828], ["O", 0.5005, 0.0033, 0.9611], ["O", 0.4833, 0.0257, 0.7087], ["Y", 0.1805, 0.6339, 0.6778], ["Y", 0.1361, 0.9069, 0.873], ["Y", 0.5012, 0.6418, 0.938], ["O", 0.5867, 0.8613, 0.7111], ["O", 0.3491, 0.3222, 0.9087], ["O", 0.3813, 0.1984, 0.7056], ["O", 0.9882, 0.488, 0.6519], ["O", 0.2725, 0.2571, 0.7944], ["O", 0.5281, 0.9874, 0.9059], ["Y", 0.6874, 0.4304, 0.8016], ["O", 0.6747, 0.8177, 0.958], ["O", 0.3424, 0.6399, 0.7119], ["Zr", 0.5246, 0.368, 0.9332], ["O", 0.313, 0.4349, 0.8518], ["Zr", 0.304, 0.7586, 0.813], ["Zr", 0.3645, 0.8484, 0.9334], ["Zr", 0.6556, 0.1595, 0.9336], ["O", 0.4886, 0.4794, 0.9645], ["O", 0.8748, 0.6963, 0.9567], ["O", 0.3617, 0.1928, 0.9597], ["O", 0.147, 0.6932, 0.7799]]}, "structure_after_r2scan": {"lattice_angstrom": [[9.567, 5.524, 0.0], [-9.567, 5.524, 0.0], [0.0, 0.0, 45.957]], "sites_fractional": [["Ga", 0.9978, 0.4953, 0.6104], ["Ga", 0.1607, 0.828, 0.6122], ["Ga", 0.9952, 0.9936, 0.6092], ["Ga", 0.1699, 0.3335, 0.6111], ["Ga", 0.3386, 0.6667, 0.6121], ["Ga", 0.3292, 0.1668, 0.6095], ["Ga", 0.5005, 0.5023, 0.6122], ["Ga", 0.6647, 0.8365, 0.6124], ["Ga", 0.4931, 0.9965, 0.6097], ["Ga", 0.6597, 0.3261, 0.6089], ["Ga", 0.8275, 0.6559, 0.6099], ["Ga", 0.8335, 0.166, 0.6098], ["N", 0.1675, 0.6643, 0.5984], ["N", 0.3252, 0.9969, 0.5968], ["N", 0.1618, 0.1637, 0.5963], ["N", 0.3344, 0.5, 0.597], ["N", 0.4984, 0.8324, 0.5965], ["N", 0.4967, 0.3346, 0.5966], ["N", 0.6656, 0.6682, 0.5979], ["N", 0.8303, 0.9973, 0.5963], ["N", 0.6633, 0.1615, 0.596], ["N", 0.8309, 0.4921, 0.5957], ["N", 0.9954, 0.8254, 0.5968], ["N", 0.003, 0.333, 0.5968], ["Ga", 0.1674, 0.6667, 0.5549], ["Ga", 0.3319, 0.9994, 0.5542], ["Ga", 0.1659, 0.1667, 0.554], ["Ga", 0.3336, 0.5002, 0.5545], ["Ga", 0.5, 0.833, 0.5543], ["Ga", 0.4996, 0.3342, 0.5541], ["Ga", 0.6662, 0.6673, 0.5548], ["Ga", 0.8323, 0.9991, 0.5541], ["Ga", 0.6663, 0.1658, 0.5539], ["Ga", 0.8334, 0.4991, 0.5537], ["Ga", 0.9998, 0.8322, 0.5542], ["Ga", 0.0009, 0.3335, 0.5542], ["N", 0.0, 0.5, 0.5401], ["N", 0.1667, 0.8333, 0.5401], ["N", 0.0, 0.0, 0.5401], ["N", 0.1667, 0.3333, 0.5401], ["N", 0.3333, 0.6667, 0.5401], ["N", 0.3333, 0.1667, 0.5401], ["N", 0.5, 0.5, 0.5401], ["N", 0.6667, 0.8333, 0.5401], ["N", 0.5, 0.0, 0.5401], ["N", 0.6667, 0.3333, 0.5401], ["N", 0.8333, 0.6667, 0.5401], ["N", 0.8333, 0.1667, 0.5401], ["Ga", 0.0, 0.5, 0.4975], ["Ga", 0.1667, 0.8333, 0.4975], ["Ga", 0.0, 0.0, 0.4975], ["Ga", 0.1667, 0.3333, 0.4975], ["Ga", 0.3333, 0.6667, 0.4975], ["Ga", 0.3333, 0.1667, 0.4975], ["Ga", 0.5, 0.5, 0.4975], ["Ga", 0.6667, 0.8333, 0.4975], ["Ga", 0.5, 0.0, 0.4975], ["Ga", 0.6667, 0.3333, 0.4975], ["Ga", 0.8333, 0.6667, 0.4975], ["Ga", 0.8333, 0.1667, 0.4975], ["N", 0.1667, 0.6667, 0.4836], ["N", 0.3333, 1.0, 0.4836], ["N", 0.1667, 0.1667, 0.4836], ["N", 0.3333, 0.5, 0.4836], ["N", 0.5, 0.8333, 0.4836], ["N", 0.5, 0.3333, 0.4836], ["N", 0.6667, 0.6667, 0.4836], ["N", 0.8333, 1.0, 0.4836], ["N", 0.6667, 0.1667, 0.4836], ["N", 0.8333, 0.5, 0.4836], ["N", 0.0, 0.8333, 0.4836], ["N", 1.0, 0.3333, 0.4836], ["Ga", 0.1667, 0.6667, 0.441], ["Ga", 0.3333, 1.0, 0.441], ["Ga", 0.1667, 0.1667, 0.441], ["Ga", 0.3333, 0.5, 0.441], ["Ga", 0.5, 0.8333, 0.441], ["Ga", 0.5, 0.3333, 0.441], ["Ga", 0.6667, 0.6667, 0.441], ["Ga", 0.8333, 1.0, 0.441], ["Ga", 0.6667, 0.1667, 0.441], ["Ga", 0.8333, 0.5, 0.441], ["Ga", 0.0, 0.8333, 0.441], ["Ga", 1.0, 0.3333, 0.441], ["N", 0.0, 0.5, 0.427], ["N", 0.1667, 0.8333, 0.427], ["N", 0.0, 0.0, 0.427], ["N", 0.1667, 0.3333, 0.427], ["N", 0.3333, 0.6667, 0.427], ["N", 0.3333, 0.1667, 0.427], ["N", 0.5, 0.5, 0.427], ["N", 0.6667, 0.8333, 0.427], ["N", 0.5, 0.0, 0.427], ["N", 0.6667, 0.3333, 0.427], ["N", 0.8333, 0.6667, 0.427], ["N", 0.8333, 0.1667, 0.427], ["Ga", 0.0, 0.5, 0.3845], ["Ga", 0.1667, 0.8333, 0.3845], ["Ga", 0.0, 0.0, 0.3845], ["Ga", 0.1667, 0.3333, 0.3845], ["Ga", 0.3333, 0.6667, 0.3845], ["Ga", 0.3333, 0.1667, 0.3845], ["Ga", 0.5, 0.5, 0.3845], ["Ga", 0.6667, 0.8333, 0.3845], ["Ga", 0.5, 0.0, 0.3845], ["Ga", 0.6667, 0.3333, 0.3845], ["Ga", 0.8333, 0.6667, 0.3845], ["Ga", 0.8333, 0.1667, 0.3845], ["N", 0.1667, 0.6667, 0.3705], ["N", 0.3333, 1.0, 0.3705], ["N", 0.1667, 0.1667, 0.3705], ["N", 0.3333, 0.5, 0.3705], ["N", 0.5, 0.8333, 0.3705], ["N", 0.5, 0.3333, 0.3705], ["N", 0.6667, 0.6667, 0.3705], ["N", 0.8333, 1.0, 0.3705], ["N", 0.6667, 0.1667, 0.3705], ["N", 0.8333, 0.5, 0.3705], ["N", 0.0, 0.8333, 0.3705], ["N", 1.0, 0.3333, 0.3705], ["H", 0.3333, 1.0, 0.3483], ["H", 0.1667, 0.1667, 0.3483], ["H", 0.3333, 0.5, 0.3483], ["H", 0.5, 0.8333, 0.3483], ["H", 0.6667, 0.6667, 0.3483], ["H", 0.6667, 0.1667, 0.3483], ["H", 0.8333, 0.5, 0.3483], ["H", 0.0, 0.8333, 0.3483], ["H", 1.0, 0.3333, 0.3483], ["Ga", 0.0002, 0.5045, 0.9999], ["Ga", 0.1697, 0.8341, 0.9997], ["Ga", 0.0009, 0.0015, 0.0001], ["Ga", 0.1669, 0.3391, 0.9996], ["Ga", 0.3353, 0.671, 0.0008], ["Ga", 0.342, 0.1715, 0.9999], ["Ga", 0.5013, 0.499, 0.0037], ["Ga", 0.6712, 0.8359, 0.9985], ["Ga", 0.5022, 0.0021, 0.0015], ["Ga", 0.6688, 0.3351, 0.9997], ["Ga", 0.8394, 0.6713, 0.9968], ["Ga", 0.8337, 0.1702, 0.9991], ["N", 0.1682, 0.6681, 0.0144], ["N", 0.3343, 0.0013, 0.0139], ["N", 0.1708, 0.1709, 0.0127], ["N", 0.3337, 0.5033, 0.0144], ["N", 0.5055, 0.8361, 0.014], ["N", 0.5046, 0.3339, 0.0154], ["N", 0.6728, 0.6701, 0.0132], ["N", 0.8346, 0.0035, 0.0132], ["N", 0.6682, 0.1692, 0.0142], ["N", 0.8333, 0.504, 0.0131], ["N", 0.0035, 0.8356, 0.0133], ["N", 0.9996, 0.3368, 0.0136], ["Ga", 0.1666, 0.6667, 0.0565], ["Ga", 0.333, 0.0, 0.0564], ["Ga", 0.1674, 0.1674, 0.0558], ["Ga", 0.3325, 0.5002, 0.0567], ["Ga", 0.5013, 0.8337, 0.0564], ["Ga", 0.5008, 0.3326, 0.0572], ["Ga", 0.6691, 0.6682, 0.056], ["Ga", 0.8331, 0.0006, 0.056], ["Ga", 0.6673, 0.1674, 0.0565], ["Ga", 0.833, 0.501, 0.0558], ["Ga", 0.0002, 0.8331, 0.0559], ["Ga", 0.9997, 0.3338, 0.0561], ["N", 0.0, 0.5, 0.0704], ["N", 0.1667, 0.8333, 0.0704], ["N", 0.0, 0.0, 0.0704], ["N", 0.1667, 0.3333, 0.0704], ["N", 0.3333, 0.6667, 0.0704], ["N", 0.3333, 0.1667, 0.0704], ["N", 0.5, 0.5, 0.0704], ["N", 0.6667, 0.8333, 0.0704], ["N", 0.5, 0.0, 0.0704], ["N", 0.6667, 0.3333, 0.0704], ["N", 0.8333, 0.6667, 0.0704], ["N", 0.8333, 0.1667, 0.0704], ["Ga", 0.0, 0.5, 0.113], ["Ga", 0.1667, 0.8333, 0.113], ["Ga", 0.0, 0.0, 0.113], ["Ga", 0.1667, 0.3333, 0.113], ["Ga", 0.3333, 0.6667, 0.113], ["Ga", 0.3333, 0.1667, 0.113], ["Ga", 0.5, 0.5, 0.113], ["Ga", 0.6667, 0.8333, 0.113], ["Ga", 0.5, 0.0, 0.113], ["Ga", 0.6667, 0.3333, 0.113], ["Ga", 0.8333, 0.6667, 0.113], ["Ga", 0.8333, 0.1667, 0.113], ["N", 0.1667, 0.6667, 0.127], ["N", 0.3333, 1.0, 0.127], ["N", 0.1667, 0.1667, 0.127], ["N", 0.3333, 0.5, 0.127], ["N", 0.5, 0.8333, 0.127], ["N", 0.5, 0.3333, 0.127], ["N", 0.6667, 0.6667, 0.127], ["N", 0.8333, 1.0, 0.127], ["N", 0.6667, 0.1667, 0.127], ["N", 0.8333, 0.5, 0.127], ["N", 0.0, 0.8333, 0.127], ["N", 1.0, 0.3333, 0.127], ["Ga", 0.1667, 0.6667, 0.1695], ["Ga", 0.3333, 1.0, 0.1695], ["Ga", 0.1667, 0.1667, 0.1695], ["Ga", 0.3333, 0.5, 0.1695], ["Ga", 0.5, 0.8333, 0.1695], ["Ga", 0.5, 0.3333, 0.1695], ["Ga", 0.6667, 0.6667, 0.1695], ["Ga", 0.8333, 1.0, 0.1695], ["Ga", 0.6667, 0.1667, 0.1695], ["Ga", 0.8333, 0.5, 0.1695], ["Ga", 0.0, 0.8333, 0.1695], ["Ga", 1.0, 0.3333, 0.1695], ["N", 0.0, 0.5, 0.1835], ["N", 0.1667, 0.8333, 0.1835], ["N", 0.0, 0.0, 0.1835], ["N", 0.1667, 0.3333, 0.1835], ["N", 0.3333, 0.6667, 0.1835], ["N", 0.3333, 0.1667, 0.1835], ["N", 0.5, 0.5, 0.1835], ["N", 0.6667, 0.8333, 0.1835], ["N", 0.5, 0.0, 0.1835], ["N", 0.6667, 0.3333, 0.1835], ["N", 0.8333, 0.6667, 0.1835], ["N", 0.8333, 0.1667, 0.1835], ["Ga", 0.0, 0.5, 0.2261], ["Ga", 0.1667, 0.8333, 0.2261], ["Ga", 0.0, 0.0, 0.2261], ["Ga", 0.1667, 0.3333, 0.2261], ["Ga", 0.3333, 0.6667, 0.2261], ["Ga", 0.3333, 0.1667, 0.2261], ["Ga", 0.5, 0.5, 0.2261], ["Ga", 0.6667, 0.8333, 0.2261], ["Ga", 0.5, 0.0, 0.2261], ["Ga", 0.6667, 0.3333, 0.2261], ["Ga", 0.8333, 0.6667, 0.2261], ["Ga", 0.8333, 0.1667, 0.2261], ["N", 0.1667, 0.6667, 0.24], ["N", 0.3333, 1.0, 0.24], ["N", 0.1667, 0.1667, 0.24], ["N", 0.3333, 0.5, 0.24], ["N", 0.5, 0.8333, 0.24], ["N", 0.5, 0.3333, 0.24], ["N", 0.6667, 0.6667, 0.24], ["N", 0.8333, 1.0, 0.24], ["N", 0.6667, 0.1667, 0.24], ["N", 0.8333, 0.5, 0.24], ["N", 0.0, 0.8333, 0.24], ["N", 1.0, 0.3333, 0.24], ["H", 0.3333, 1.0, 0.2622], ["H", 0.1667, 0.1667, 0.2622], ["H", 0.3333, 0.5, 0.2622], ["H", 0.5, 0.8333, 0.2622], ["H", 0.6667, 0.6667, 0.2622], ["H", 0.6667, 0.1667, 0.2622], ["H", 0.8333, 0.5, 0.2622], ["H", 0.0, 0.8333, 0.2622], ["H", 1.0, 0.3333, 0.2622], ["O", 0.9851, 0.9772, 0.6491], ["O", 0.8452, 0.1701, 0.6493], ["O", 0.6441, 0.0488, 0.8482], ["Y", 0.9955, 0.114, 0.7984], ["O", 0.1725, 0.8567, 0.8261], ["Zr", 0.3228, 0.4453, 0.8074], ["O", 0.1842, 0.818, 0.9595], ["O", 0.0681, 0.5518, 0.905], ["Y", 0.9979, 0.3584, 0.9316], ["O", 0.8902, 0.4226, 0.7659], ["O", 0.4099, 0.7103, 0.9042], ["O", 0.9306, 0.7451, 0.8963], ["Y", 0.8574, 0.8631, 0.9284], ["O", 0.1499, 0.3362, 0.9595], ["Y", 0.3205, 0.0076, 0.6761], ["O", 0.6595, 0.7244, 0.756], ["Y", 0.4053, 0.8603, 0.7364], ["O", 0.6214, 0.5655, 0.9119], ["Y", 0.3096, 0.0777, 0.8034], ["O", 0.3654, 0.7847, 0.8528], ["Zr", 0.5268, 0.7001, 0.683], ["O", 0.863, 0.6646, 0.7642], ["O", 0.3226, 0.1268, 0.8546], ["O", 0.8201, 0.6179, 0.6492], ["O", 0.6531, 0.4243, 0.8503], ["O", 0.7622, 0.9357, 0.8916], ["O", 0.6633, 0.1377, 0.7575], ["Y", 0.0122, 0.6223, 0.7394], ["O", 0.8785, 0.2403, 0.8156], ["O", 0.9948, 0.5191, 0.9599], ["O", 0.398, 0.6537, 0.7937], ["O", 0.1945, 0.2848, 0.7081], ["O", 0.3549, 0.668, 0.6527], ["Zr", 0.9992, 0.444, 0.802], ["Y", 0.8013, 0.928, 0.7324], ["Y", 0.6327, 0.739, 0.8035], ["O", 0.5654, 0.2459, 0.9071], ["O", 0.3256, 0.1773, 0.6499], ["O", 0.8088, 0.2349, 0.9024], ["Y", 0.1814, 0.1746, 0.9402], ["O", 0.0156, 0.9711, 0.7102], ["Zr", 0.6798, 0.5895, 0.7319], ["O", 0.6079, 0.3979, 0.7518], ["O", 0.1961, 0.7966, 0.7128], ["O", 0.1021, 0.0523, 0.8993], ["Y", 0.2513, 0.4685, 0.7339], ["Y", 0.8805, 0.2671, 0.735], ["O", 0.0458, 0.1246, 0.8452], ["Y", 0.7207, 0.6274, 0.8683], ["Zr", 0.9843, 0.7578, 0.8003], ["Zr", 0.5383, 0.2079, 0.7331], ["O", 0.9981, 0.0031, 0.9601], ["O", 0.8255, 0.7415, 0.8239], ["Y", 0.0089, 0.1526, 0.6743], ["Y", 0.8765, 0.1427, 0.869], ["O", 0.2128, 0.8301, 0.9059], ["O", 0.1505, 0.4123, 0.7787], ["Y", 0.2278, 0.5578, 0.8757], ["Zr", 0.0262, 0.6787, 0.9316], ["O", 0.561, 0.2054, 0.8107], ["Y", 0.9369, 0.7994, 0.6771], ["Zr", 0.358, 0.341, 0.6764], ["O", 0.525, 0.5032, 0.8022], ["Zr", 0.2195, 0.2349, 0.8719], ["Zr", 0.8074, 0.4429, 0.6716], ["Y", 0.1748, 0.1107, 0.7399], ["O", 0.3599, 0.08, 0.757], ["O", 0.471, 0.9947, 0.6491], ["O", 0.7327, 0.7435, 0.6995], ["O", 0.821, 0.1855, 0.9592], ["O", 0.6556, 0.3217, 0.9591], ["O", 0.5927, 0.7235, 0.8523], ["O", 0.6461, 0.8487, 0.6525], ["O", 0.0629, 0.471, 0.7158], ["O", 0.6498, 0.3147, 0.6487], ["Y", 0.557, 0.2077, 0.8613], ["O", 0.3545, 0.6926, 0.9607], ["O", 0.9823, 0.1383, 0.7525], ["O", 0.7537, 0.9688, 0.7932], ["O", 0.4489, 0.9226, 0.7918], ["O", 0.1474, 0.8155, 0.6536], ["O", 0.7256, 0.2879, 0.7047], ["O", 0.1669, 0.5433, 0.8299], ["O", 0.8499, 0.5868, 0.7062], ["O", 0.9092, 0.5508, 0.8175], ["O", 0.477, 0.5106, 0.7105], ["O", 0.1903, 0.33, 0.6516], ["Zr", 0.5587, 0.8632, 0.874], ["O", 0.839, 0.1015, 0.7042], ["Y", 0.6555, 0.0508, 0.6768], ["Zr", 0.6529, 0.0808, 0.8001], ["O", 0.0931, 0.311, 0.8912], ["O", 0.4956, 0.5124, 0.6531], ["O", 0.0739, 0.9636, 0.7836], ["O", 0.5001, 0.0026, 0.9611], ["O", 0.4798, 0.0307, 0.7073], ["Y", 0.1803, 0.6416, 0.6777], ["Y", 0.1334, 0.9038, 0.8734], ["Y", 0.5042, 0.6436, 0.9382], ["O", 0.5885, 0.8707, 0.711], ["O", 0.3469, 0.3165, 0.9084], ["O", 0.3845, 0.2082, 0.706], ["O", 0.9898, 0.4907, 0.6519], ["O", 0.2531, 0.2431, 0.792], ["O", 0.5261, 0.9837, 0.9063], ["Y", 0.6834, 0.4379, 0.8011], ["O", 0.6779, 0.8197, 0.9579], ["O", 0.3457, 0.6615, 0.7108], ["Zr", 0.523, 0.3662, 0.933], ["O", 0.3098, 0.4226, 0.8505], ["Zr", 0.293, 0.7482, 0.8124], ["Zr", 0.3632, 0.8458, 0.9338], ["Zr", 0.6545, 0.158, 0.9334], ["O", 0.4886, 0.4791, 0.9643], ["O", 0.876, 0.6968, 0.9564], ["O", 0.3621, 0.1911, 0.9598], ["O", 0.1346, 0.6871, 0.7805]]}, "definitions": "The barrier for holes is the channel's valence edge less the insulator's, and that for electrons is the insulator's conduction edge less the channel's. By our own rule, the glass's valence edge passes over one filled level for every 20 anions, which in oxides usually puts it 0.2 to 0.7 eV under the highest, and with nitrogen can put it further. Its conduction edge passes over up to as many empty levels that are spread over fewer than ten atoms.", "run_times": ["r²SCAN and HSE06 on the channel's crystal (4 atoms): 11 s on 16 vCPUs (Intel Xeon).", "melt, quench and vibrations of the glass with PET-MAD, 6 runs (100 atoms): 1,414 to 1,990 s each on 4 vCPUs (AMD EPYC).", "r²SCAN relaxation of the glass in the DFT code, 6 runs (100 atoms): 198 to 527 s each on 16 vCPUs (AMD EPYC, Intel Xeon).", "levels of the glass in the DFT code, once with HSE06 and twice with dielectric-dependent PBE0, 6 runs (100 atoms): 188 to 588 s each on 16 vCPUs (AMD EPYC, Intel Xeon).", "melt and quench of the insulator on the channel with PET-MAD, 10 runs (285 atoms): 1,338 to 1,732 s each on 16 vCPUs (AMD EPYC, Intel Xeon).", "r²SCAN relaxation of the stack in the DFT code, 10 runs (375 atoms): 435 to 827 s each on 16 vCPUs (AMD EPYC, Intel Xeon)."]}